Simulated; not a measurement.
{"formula": "CoU2F10·8H2O", "space_group": "P2_1/c", "property": "magnetic ground state among collinear orders", "method": {"name": "r²SCAN+U+rVV10 (U = 2.3 eV on Co)", "program": "dft", "known_error": "On oxides and halides with a U in our tests, it told rightly whether a magnet has a net moment or is an antiferromagnet in 158 of 184, missed measured ordered moments by 0.3 μB on average, and gave an order to 10 of 11 that really have none."}, "notes": ["The moments are spins alone, and a site's is that within a sphere whose radius is about 0.4 of its atom's shortest bond.", "The values with spin–orbit coupling rest on a further run, with no atom moved and the spins started along c. All the others leave it out. A small change in an actinide's spin doesn't show that the coupling matters little.", "A partly filled 5f shell has several states in r²SCAN, and a calculation can end in one that is up to 0.1 eV per atom above the lowest, with another gap and another ranking of the magnetic orders.", "The moments on uranium are the spins alone, without the orbital moment, which opposes the spin and is usually as large or larger. The real moments on uranium, and their order, may be quite different, or they may vanish.", "r²SCAN puts the filled 5f levels of uranium too high and the empty ones too low, so the real gap may be much wider than r²SCAN's, as it was by 1.5 to 2 eV in our tests of three dioxides.", "With spin–orbit coupling a gap in r²SCAN+U+rVV10 is usually too narrow, so it needn't be nearer the real one than the gap without."], "caution": "Some of these results are doubtful; see the notes after them.", "values": {"magnetic_order": "ferrimagnetic", "kind_of_order_is_decided_in_this_method": false, "net_moment_μB_per_formula_unit": 3.0, "magnetisation_T": 0.1, "site_moments_μB": {"Co": 2.65, "U": [1.67, -1.67]}, "with_spin_orbit": {"sizes_of_spin_moments_μB": {"Co": 2.65, "U": 1.58}, "net_spin_moment_μB_per_formula_unit": 3.0}, "without_it_on_the_same_k_points": {"sizes_of_spin_moments_μB": {"Co": 2.65, "U": 1.67}, "net_spin_moment_μB_per_formula_unit": 3.0}, "list_of_orders": null}, "structure": {"cell": {"a": 10.943, "b": 6.993, "c": 8.783, "beta": 94.53}, "sites": [["Co", "2a", 0, 0, 0], ["U", "4e", 0.4532, 0.1554, 0.8234], ["O", "4e", 0.0258, 0.2193, 0.4304], ["O", "4e", 0.1054, 0.6212, 0.3317], ["O", "4e", 0.165, 0.0221, 0.1333], ["O", "4e", 0.2125, 0.5668, 0.9602], ["H", "4e", 0.0225, 0.6746, 0.1617], ["H", "4e", 0.0975, 0.1364, 0.4465], ["H", "4e", 0.1464, 0.7382, 0.3759], ["H", "4e", 0.1691, 0.5271, 0.3129], ["H", "4e", 0.1866, 0.1417, 0.1864], ["H", "4e", 0.2402, -0.0175, 0.0899], ["H", "4e", 0.2582, 0.5929, 0.0576], ["H", "4e", 0.2772, 0.5368, 0.8936], ["F", "4e", 0.2521, 0.1666, 0.7864], ["F", "4e", 0.3847, 0.5651, 0.4979], ["F", "4e", 0.3848, 0.64, 0.2028], ["F", "4e", 0.3969, 0.0232, 0.2875], ["F", "4e", 0.4307, 0.2067, 0.5624]], "relaxed_in": "r²SCAN+U+rVV10 (U = 2.3 eV on Co)", "starting_structure": "a measured one from the Crystallography Open Database"}, "ground_state": {"method": "r²SCAN+U+rVV10", "program": "dft", "energy_above_hull_meV_per_atom": 0}, "notes_on_the_results": {"notes": ["The magnetic order is undecided, since the lowest states are too close to rank with confidence. One of them has opposed spins and no net moment, and the values are for another. Spins are opposed in all of the U–U pairs at 3.86 Å and in all at 3.89 Å. The pairs that F bridges at over 140° are U–F–U at 4.59 Å (160°), all parallel.", "This is the lowest state found from 20 collinear starts. With the two compared states relaxed and with the full k-points, this state lies 0.4 meV per Co or U atom below the state that parallel spins led to. The order that is lowest in rougher runs has no final run to set against this one, so the pattern of the opposed spins is in doubt. Some spins of a parallel start turned over by themselves, so there is no relaxed parallel state to compare with.", "Two rougher runs on one structure, from the same starting spins, ended 23 meV per atom apart, probably in different states of the electrons, so the differences between the crystal's magnetic orders are in doubt.", "The electrons with a U may settle in several states, and this is the lowest that a search found in this cell.", "The ground state's band edges weren't searched for again with spin–orbit coupling, so its gap with that may be too wide."]}}